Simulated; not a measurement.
{"formula": "BaMg3(CO3)4", "space_group": "R32", "property": "point defect", "of": {"defect": "F on O's site", "site": ["O", "9e", 0.8659, 0, 0.5]}, "method": {"name": "HSE06 supercell at one k-point, with the atoms held where r²SCAN left them after a search in PBEsol, and corrected for its size", "program": "VASP 6.6.1, with our DFT code for the band gap and the permittivities, and pydefect 0.10.1 for the correction"}, "notes": ["Charges from +1 to −1 were calculated, in a supercell of 80 atoms whose images lie 9.6 Å apart. There, at one mean-value k-point, away from Γ, VASP relaxed twelve defect structures with PBEsol, and then, with r²SCAN, the best at each charge that the defect held. A relaxation stops, often at its first step in the second functional, once it is predicted to gain under 4 meV more in the first or 8 meV in the second, and that gain is counted. One that runs out of steps may have up to 50 meV left. The size correction (after Kumagai and Oba) uses a static permittivity of 8 to 20 by axis. Of three sites it is on the one that is lowest at a charge of +1, by 0.52 and 0.58 eV in PBEsol. Its other charges were started only there, and on another site its levels may differ.", "Only the nearest neighbours are listed, so longer bonds may be left out.", "The remaining notes are on the crystal's structure and ground state.", "The gap in r²SCAN is typically 20 to 30% too narrow, by our tests."], "caution": "Some of these results are doubtful; see the notes after them.", "structure": {"cell": {"a": 9.638, "c": 8.128}, "sites": [["Ba", "3a", 0, 0, 0], ["Mg", "9d", 0.5488, 0, 0], ["C", "3b", 0, 0, 0.5], ["C", "9e", 0.4496, 0, 0.5], ["O", "9e", 0.5854, 0, 0.5], ["O", "9e", 0.8659, 0, 0.5], ["O", "18f", 0.0121, 0.2164, 0.2007]], "relaxed_in": "r²SCAN", "starting_structure": "a calculated one from the Alexandria database"}, "values": {"host_band_gap_eV": 6.81, "stable_charges": [1, 0, -1], "transition_levels": [{"charges": "+1/0", "above_valence_band_eV": 3.76, "below_conduction_band_eV": 3.05}, {"charges": "0/-1", "above_valence_band_eV": 4.13, "below_conduction_band_eV": 2.68}]}, "ground_state": {"method": "r²SCAN", "program": "our DFT code", "energy_above_hull_meV_per_atom": 36, "magnetic_order": "none"}, "notes_on_the_results": {"notes": ["VASP then ran HSE06 on three of the defect's structures and on the perfect cell, with the atoms held. Those are the states that were stable in r²SCAN or might become so, and the hybrid hasn't tested any other charge. The valence-band top is the perfect cell's highest level, moved by r²SCAN's step from its k-point to the true top, and the gap of 6.8 eV is HSE06's by our DFT code.", "As the Fermi level rises through the gap, the defect's charge goes from +1 to 0, then −1. (+1/0) lies 3.76 eV above the valence-band top and 3.05 eV below the conduction-band bottom. (0/−1) lies 4.13 eV above the valence-band top and 2.68 eV below the conduction-band bottom.", "Counting from the valence-band top, the study from r²SCAN's energies, in the same gap, has (+1/0) at 3.49 eV; (0/−1) at 4.14 eV.", "At a charge of +1, it has 1 C at 1.45 Å, where O had 1 C at 1.29 Å. At a charge of 0, with one unpaired electron and 55% of the atoms' spin on one C, it has 2 Mg at 1.94 Å and 1 C at 2.26 Å, where O had 1 C at 1.29 Å, and lies 0.4 Å off the site. At a charge of −1, it has 2 Mg at 1.91 Å, where O had 1 C at 1.29 Å (of which 1 C is now 2.45 Å away), and lies 0.5 Å off the site, and one C atom has moved 0.9 Å away from the defect's site.", "HSE06 often makes so wide a gap too narrow, by a few tenths of an eV or, in the widest, by over 2 eV, so levels may lie further from one edge or both than is given, and one just inside the true gap may be missed."], "on_the_method": {"known_error": "Twenty donors' levels were 0.13 eV from measured ones on average, but the eight deeper than 0.1 eV were 0.3 off and the worst 1.2."}}, "run_times": {"this_property": ["Our DFT code, r²SCAN single point (20 atoms, 54 k-points): 11 s on 4 vCPUs (AMD EPYC).", "Our DFT code, HSE06 single point with band energies (20 atoms, 3×3×3 k-mesh, bands at 4 k-points): 45 s on 16 vCPUs (AMD EPYC).", "Our DFT code, r²SCAN single point with band energies (20 atoms, 100 k-points, bands at 4 k-points): 13 s on 4 vCPUs (AMD EPYC).", "Our DFT code, r²SCAN DFPT Γ-point phonons, permittivity and Born charges with their ground state (20 atoms, 54 k-points, further k-points of its own for the field's response): 33 s on 16 vCPUs (AMD EPYC).", "pydefect, finite-size charge corrections, 13 runs: 2 s each on 4 vCPUs (Intel Xeon), summing to 26 s.", "Its runs, timed or not, include those on the perfect crystal, and the semilocal search for the defect's structures."]}}